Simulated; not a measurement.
{"formula": "Ca3AsCl3", "space_group": "Pm-3m", "property": "band gap", "method": {"name": "HSE06, without phonons or spin–orbit coupling, but for the values that name the coupling", "program": "dft", "known_error": "In our tests on 150 semiconductors to which it gave 1 to 4 eV, HSE06 missed the measured gap by 0.3 eV on average, and was up to about 1 eV too narrow in ionic ones."}, "notes": ["In our tests on 16 gaps under 4 eV, HSE06 with the coupling was 0.2 eV narrower than measured on average, and it can be 1 eV narrower in an ionic crystal."], "structure": {"cell": {"a": 5.716}, "sites": [["Ca", "3c", 0, 0.5, 0.5], ["As", "1b", 0.5, 0.5, 0.5], ["Cl", "3d", 0.5, 0, 0]], "relaxed_in": "r²SCAN+rVV10", "starting_structure": "a calculated one from the Materials Project"}, "values": {"band_gap_eV": 2.73, "gap_type": "direct", "valence_top_at": "Γ", "conduction_bottom_at": "Γ", "least_direct_gap_eV": 2.73, "band_gap_with_spin_orbit_eV": 2.66}, "ground_state": {"method": "r²SCAN+rVV10", "program": "dft", "energy_above_hull_meV_per_atom": 0, "band_gap_eV": 2.12, "magnetic_order": "none"}, "notes_on_the_results": {"notes": ["The gap with spin–orbit coupling is HSE06's, less the 0.07 eV that the coupling takes from the gap in r²SCAN on this structure."]}, "run_times": {"this_property": ["HSE06 single point (7 atoms, 54 k-points): 8 s on 16 vCPUs (AMD EPYC).", "r²SCAN single point, 2 runs (7 atoms): 3 s (54 k-points) and 5 s (256 k-points) on 4 vCPUs (Intel Xeon).", "r²SCAN single point with band energies, 2 runs (7 atoms, 54 k-points): 3 s (bands at 3 k-points) and 6 s (bands at 36 k-points) on 4 vCPUs (Intel Xeon).", "r²SCAN+SOC single point with band energies (7 atoms, 54 k-points, with a search for the band edges): 15 s on 16 vCPUs (AMD EPYC).", "Together these used 7.3 vCPU-minutes.", "Of these, the runs added for a study of the band edges with spin–orbit coupling used 5.1 vCPU-minutes."]}}